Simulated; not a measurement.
{"formula": "VNiB2", "space_group": "Pnma", "property": "Bader charges", "method": {"name": "r²SCAN, with Bader's analysis of the density", "program": "our DFT code", "known_error": "In our tests on over 100 crystals, our DFT code's and VASP's mean charges of an element differed by 0.01 e in the median, and by about 0.3 e at most, in perchlorates, where our DFT code's match a calculation with all the electrons."}, "notes": ["Sites are numbered by element in the order of the structure's list, and are given only where an element's atoms differ by 0.05 e or more.", "A Bader charge is not an oxidation state: in a salt it's usually smaller, and in an alloy it also counts how the atoms share the space.", "Our own script averages the atoms' charges, and gives any maximum of the density on a bond between two like atoms of a non-metal or metalloid to those atoms.", "Electrons between the atoms, as in an electride, count as an atom's unless the density has a maximum there."], "values": {"mean_charges_e": {"V": 1.35, "Ni": -0.18, "B": -0.59}, "charges_of_unlike_sites_e": {"B1": -0.55, "B2": -0.62}, "mean_basin_volumes_Å3": {"V": 8.5, "Ni": 10.0, "B": 7.8}}, "structure": {"cell": {"a": 5.802, "b": 3.014, "c": 7.829}, "sites": [["V", "4c", 0.1282, 0.25, 0.1287], ["Ni", "4c", 0.4967, 0.25, 0.8821], ["B", "4c", 0.161, 0.25, 0.8351], ["B", "4c", 0.2477, 0.25, 0.427]], "relaxed_in": "r²SCAN", "starting_structure": "a calculated one from the Alexandria database"}, "ground_state": {"method": "r²SCAN", "program": "our DFT code", "energy_above_hull_meV_per_atom": 83, "magnetic_order": "none"}, "run_times": {"this_property": ["Our DFT code, r²SCAN single point with Bader charges (16 atoms, 650 k-points): 23 s on 16 vCPUs (AMD EPYC)."]}}